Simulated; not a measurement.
{"formula": "MgTa2S4", "space_group": "Imm2", "property": "spin–orbit splittings at the band edges", "method": {"name": "r²SCAN with spin–orbit coupling", "program": "dft", "known_error": "In our tests on 11 semiconductors with no atom heavier than tellurium, r²SCAN's split-off energies were typically 5% under the measured ones (in Carrier and Wei, arXiv:cond-mat/0403409), while its gaps are usually too narrow, and its spin splittings have had only one test against measurement (Sakano et al., arXiv:1205.3005)."}, "notes": ["The bands, and so the gap, were made self-consistent with spin–orbit coupling, with no atom moved.", "Coordinates of k are in the reciprocal axes of the conventional cell.", "The remaining notes are on the crystal's structure and ground state.", "The crystal lies 50 meV per atom above another structure of this formula, one from our own calculations in space group Pnnm."], "caution": "The crystal's structure or ground state is in some doubt; see the notes after the results.", "structure": {"cell": {"a": 3.345, "b": 13.377, "c": 5.734}, "sites": [["Mg", "2a", 0, 0, 0], ["Ta", "4d", 0, 0.2522, 0.0098], ["S", "4d", 0, 0.1326, 0.677], ["S", "4d", 0, 0.3687, 0.674]], "relaxed_in": "r²SCAN", "starting_structure": "a calculated one, made by putting other elements into a structure from the Materials Project or the Crystallography Open Database and relaxing it with the learned potential PET-OMat"}, "values": {"r²SCAN_gap_without_the_coupling_eV": 0.29, "r²SCAN_gap_with_the_coupling_eV": 0.24, "valence_top_at": "zone-boundary point k = (0, 1, 0)", "conduction_bottom_at": "near k = (0.15, 0, 0.46)", "valence_spin_splitting_meV": 0, "valence_spin_splitting_coefficient_α_eV_Å": "under 0.05", "conduction_spin_splitting_meV": 88}, "ground_state": {"method": "r²SCAN", "program": "dft", "energy_above_hull_meV_per_atom": 50, "magnetic_order": "none"}, "notes_on_the_results": {"notes": ["Without the coupling, neither edge is a threefold level that lies clear of the other bands, so no split-off energy is given.", "Spins at the valence edge: the band's two branches lie within 1 meV of each other. Near the zone-boundary point k = (0, 1, 0) they have no splitting that is linear in k, or one with a coefficient under 0.05 eV Å. The fit gives about 0.042, which is too small to be resolved here.", "Spins at the conduction edge: the band's two branches lie 88 meV apart, with their spins along [0 1 0]. The edge is a valley away from the k-points at which time reversal makes them meet, so it has no linear coefficient.", "The remaining notes are on the crystal's structure and ground state.", "In r²SCAN, a gap as narrow as this crystal's is often half the real one, or less."]}, "run_times": {"this_property": ["r²SCAN+SOC single point with band energies (7 atoms, 135 k-points, with a search for the band edges over many further k-points): 19 s on 16 vCPUs (AMD EPYC)."]}}